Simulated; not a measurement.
{"series": "Core levels after adsorption of the compounds MMe3 on amorphous Si₂N₂O with 1.7 NH₂, 3.4 OH and 3.4 NH per nm²", "what_changes": "the central atom M", "about": "These values are gathered from the members' own records, and the series may have further members that aren't given here. A pair of members is compared in the methods that have both. The methods disagree on it if two put it in opposite orders, each by more than any stated margin, and it's otherwise too close to tell if one is within that margin. Signs are counted likewise. A percentage is null where the mean size is within the margin. Agreement between methods doesn't show that they're right.", "quantities": [{"quantity": "shift of the named atom's line from the free molecule's, in eV", "methods_and_checks": ["Plane-wave PAW DFT in VASP 6.6.1, as the difference of total energies with and without a core hole, corrected on a surface for the hole's periodic images. Each functional takes the same structure, which r²SCAN+rVV10 in our DFT code relaxed, mostly from a learned potential's proposal. Each element's binding energies are tied to one measured line, so the functionals' agreement on their size shows little, and it's their changes between members that test them. The runs have a frozen core, and on our test molecules r²SCAN's 2p shifts of Al, Si, P and S were on average 6 to 7% larger than all-electron PySCF's, by up to 0.6 eV, and some metals' were off by as large a share or more. A small shift whose initial- and final-state parts nearly cancel can be off by a larger one. A member with unlike atoms of an element gives the sort that its note names. Unless the quantity names an element, that atom can be of another element from one member to the next, as the one that binds comes first. Outside metals each face has its own zero, its vacuum level, so a change of binding energy between faces includes that of their potentials, and spectra wouldn't show it as it stands. Members can differ in their site and coverage, and their own records have the known errors."], "members": [{"member": "AlMe3", "note": "2p3/2 of Al in AlMe3, bonded to 3 C, and to O of the surface; counted from free AlMe3's Al bonded to 3 C; its sort is unchecked against measurements", "r²SCAN": -2.15, "HSE06": -2.19, "PBEsol": -2.22}, {"member": "GaMe3", "note": "2p3/2 of Ga in GaMe3, bonded to 3 C, and to O of the surface; counted from free GaMe3's Ga bonded to 3 C; its sort is unchecked against measurements", "r²SCAN": -1.87, "HSE06": -1.88, "PBEsol": -1.92}, {"member": "InMe3", "note": "3d5/2 of In in InMe3, bonded to 3 C, and to O of the surface; counted from free InMe3's In bonded to 3 C; its sort is unchecked against measurements", "r²SCAN": -1.64, "HSE06": -1.65, "PBEsol": -1.69}], "agreement": {"margin": 0.1, "all methods": {"on_each_member's_sign": {"agree": 3, "disagree": 0}, "on_each_pair's_order": {"agree": 3, "disagree": 0}}, "HSE06 against r²SCAN": {"on_each_member's_sign": {"agree": 3, "disagree": 0}, "on_each_pair's_order": {"agree": 3, "disagree": 0}, "mean_difference": -0.02, "mean_absolute_difference_as_percent_of_the_mean_size": 1.1, "mean_absolute_difference_in_changes_between_members_as_percent_of_their_mean_size": 5.9}, "PBEsol against r²SCAN": {"on_each_member's_sign": {"agree": 3, "disagree": 0}, "on_each_pair's_order": {"agree": 3, "disagree": 0}, "mean_difference": -0.0567, "mean_absolute_difference_as_percent_of_the_mean_size": 3.0, "mean_absolute_difference_in_changes_between_members_as_percent_of_their_mean_size": 3.9}}}, {"quantity": "C 1s binding energy from the clean face's vacuum level, in eV", "methods_and_checks": ["Plane-wave PAW DFT in VASP 6.6.1, as the difference of total energies with and without a core hole, corrected on a surface for the hole's periodic images. Each functional takes the same structure, which r²SCAN+rVV10 in our DFT code relaxed, mostly from a learned potential's proposal. Each element's binding energies are tied to one measured line, so the functionals' agreement on their size shows little, and it's their changes between members that test them. The runs have a frozen core, and on our test molecules r²SCAN's 2p shifts of Al, Si, P and S were on average 6 to 7% larger than all-electron PySCF's, by up to 0.6 eV, and some metals' were off by as large a share or more. A small shift whose initial- and final-state parts nearly cancel can be off by a larger one. A member with unlike atoms of an element gives the sort that its note names. Unless the quantity names an element, that atom can be of another element from one member to the next, as the one that binds comes first. Outside metals each face has its own zero, its vacuum level, so a change of binding energy between faces includes that of their potentials, and spectra wouldn't show it as it stands. Members can differ in their site and coverage, and their own records have the known errors."], "members": [{"member": "AlMe3", "note": "1s of C in AlMe3, bonded to 3 H and Al; its sort is unchecked against measurements", "r²SCAN": 287.87, "HSE06": 287.89, "PBEsol": 287.94}, {"member": "GaMe3", "note": "1s of C in GaMe3, bonded to 3 H and Ga; its sort is unchecked against measurements", "r²SCAN": 288.18, "HSE06": 288.19, "PBEsol": 288.25}, {"member": "InMe3", "note": "1s of C in InMe3, bonded to 3 H and In; its sort is unchecked against measurements", "r²SCAN": 288.16, "HSE06": 288.18, "PBEsol": 288.25}], "agreement": {"margin": 0.1, "all methods": {"on_each_member's_sign": {"agree": 3, "disagree": 0}, "on_each_pair's_order": {"agree": 2, "disagree": 0, "too_close_to_tell": 1}}, "HSE06 against r²SCAN": {"on_each_member's_sign": {"agree": 3, "disagree": 0}, "on_each_pair's_order": {"agree": 2, "disagree": 0, "too_close_to_tell": 1}, "mean_difference": 0.0167, "mean_absolute_difference_as_percent_of_the_mean_size": 0.0, "mean_absolute_difference_in_changes_between_members_as_percent_of_their_mean_size": 3.2}, "PBEsol against r²SCAN": {"on_each_member's_sign": {"agree": 3, "disagree": 0}, "on_each_pair's_order": {"agree": 2, "disagree": 0, "too_close_to_tell": 1}, "mean_difference": 0.0767, "mean_absolute_difference_as_percent_of_the_mean_size": 0.0, "mean_absolute_difference_in_changes_between_members_as_percent_of_their_mean_size": 6.5}}}, {"quantity": "shift from the substrate's own line, of a surface atom that the species has changed, in eV", "methods_and_checks": ["Plane-wave PAW DFT in VASP 6.6.1, as the difference of total energies with and without a core hole, corrected on a surface for the hole's periodic images. Each functional takes the same structure, which r²SCAN+rVV10 in our DFT code relaxed, mostly from a learned potential's proposal. Each element's binding energies are tied to one measured line, so the functionals' agreement on their size shows little, and it's their changes between members that test them. The runs have a frozen core, and on our test molecules r²SCAN's 2p shifts of Al, Si, P and S were on average 6 to 7% larger than all-electron PySCF's, by up to 0.6 eV, and some metals' were off by as large a share or more. A small shift whose initial- and final-state parts nearly cancel can be off by a larger one. A member with unlike atoms of an element gives the sort that its note names. Unless the quantity names an element, that atom can be of another element from one member to the next, as the one that binds comes first. Outside metals each face has its own zero, its vacuum level, so a change of binding energy between faces includes that of their potentials, and spectra wouldn't show it as it stands. Members can differ in their site and coverage, and their own records have the known errors."], "members": [{"member": "AlMe3", "note": "1s of surface O bonded to H and Si, and to Al of the species; its sort is unchecked against measurements", "r²SCAN": 1.39, "HSE06": 1.38, "PBEsol": 1.29}, {"member": "GaMe3", "note": "1s of surface O bonded to H and Si, and to Ga of the species; its sort is unchecked against measurements", "r²SCAN": 1.03, "HSE06": 1.04, "PBEsol": 0.95}, {"member": "InMe3", "note": "1s of surface O bonded to H and Si, and to In of the species; its sort is unchecked against measurements", "r²SCAN": 0.91, "HSE06": 0.91, "PBEsol": 0.82}], "agreement": {"margin": 0.1, "all methods": {"on_each_member's_sign": {"agree": 3, "disagree": 0}, "on_each_pair's_order": {"agree": 3, "disagree": 0}}, "HSE06 against r²SCAN": {"on_each_member's_sign": {"agree": 3, "disagree": 0}, "on_each_pair's_order": {"agree": 3, "disagree": 0}, "mean_difference": 0.0, "mean_absolute_difference_as_percent_of_the_mean_size": 0.6, "mean_absolute_difference_in_changes_between_members_as_percent_of_their_mean_size": 4.2}, "PBEsol against r²SCAN": {"on_each_member's_sign": {"agree": 3, "disagree": 0}, "on_each_pair's_order": {"agree": 3, "disagree": 0}, "mean_difference": -0.09, "mean_absolute_difference_as_percent_of_the_mean_size": 8.1, "mean_absolute_difference_in_changes_between_members_as_percent_of_their_mean_size": 4.2}}}]}